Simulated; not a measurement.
{"formula": "Sr3Ta5O15", "space_group": "P4/mbm", "property": "plasma frequency and Fermi velocity", "method": {"name": "r²SCAN", "program": "The DFT code and BoltzTraP2 26.3.1", "known_error": "In our tests on 28 metals, its plasma frequencies missed the measured ones by 13% in the median and were mostly too high, most of all in the magnets Fe and FeSn, at 1.7 and 2.6 times the measured."}, "notes": ["BoltzTraP2 interpolated the bands from 651 irreducible k-points. The sums over the Fermi surface are at 300 K, without spin–orbit coupling. The plasma frequency is Drude's, unscreened. All electrons are taken to have one mean free path λ, which isn't calculated. Correlations that make electrons heavier are left out."], "caution": "The crystal's structure or ground state is in some doubt; see the notes after the results.", "values": {"plasma_frequency_eV": 2.21, "rms_fermi_velocity_1e5_m_per_s": 4.67, "resistivity_times_mean_free_path_1e-16_ohm_m2": 49.3, "lowest_plasma_frequency_eV": 1.22, "highest_plasma_frequency_eV": 3.42, "resistivity_times_mean_free_path_along_best_axis_1e-16_ohm_m2": 21.8, "resistivity_times_mean_free_path_along_worst_axis_1e-16_ohm_m2": 134}, "structure": {"cell": {"a": 12.464, "c": 3.946}, "sites": [["Sr", "2a", 0, 0, 0], ["Sr", "4g", 0.1641, 0.6641, 0], ["Ta", "2c", 0, 0.5, 0.5], ["Ta", "8j", 0.0808, 0.21, 0.5], ["O", "2d", 0, 0.5, 0], ["O", "4h", 0.2692, 0.7692, 0.5], ["O", "8i", 0.0832, 0.2055, 0], ["O", "8j", 0.008, 0.6588, 0.5], ["O", "8j", 0.0621, 0.8637, 0.5]], "relaxed_in": "r²SCAN", "starting_structure": "a calculated one from the Materials Project"}, "ground_state": {"method": "r²SCAN", "program": "dft", "energy_above_hull_meV_per_atom": 32, "magnetic_order": "none"}, "notes_on_the_results": {"notes": ["The plasma frequency is 1.22 eV in the ab plane and 3.42 along c, with a root mean square of 2.21. On their own k-mesh, these sums have 0.11 states per eV and atom at the Fermi level.", "The resistivity times λ is 134 × 10⁻¹⁶ Ω m² in the ab plane and 21.8 along c, with a harmonic mean of 49.3.", "The remaining notes are on the crystal's structure and ground state.", "The ground state's Fermi level lies about 0.5 eV above a gap of about 3.1 eV, with 2 electrons between them for every 46 atoms. A functional without exact exchange, or a high symmetry, can spread out a carrier that the real crystal traps."]}, "run_times": {"this_property": ["r²SCAN single point with band energies, 9 runs (46 atoms, 80 k-points): from 25 s (bands at 24 k-points) to 2.5 min (bands at 651 k-points) on 16 vCPUs, summing to 12 min.", "BoltzTraP2, band interpolation and Boltzmann transport, 5 runs (46 atoms): from 3 s (9 bands, 24 irreducible k-points) to 6 s (10 bands, 651 irreducible k-points) on 4 vCPUs (AMD EPYC), summing to 21 s.", "Together these used 3.2 vCPU-hours."]}}